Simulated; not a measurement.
{"formula": "Rb2CeSe3", "space_group": "C2/m", "property": "spin–orbit splittings at the band edges", "method": {"name": "r²SCAN with spin–orbit coupling", "program": "dft", "known_error": "In our tests on 11 semiconductors with no atom heavier than tellurium, r²SCAN's split-off energies were typically 5% under the measured ones (in Carrier and Wei, arXiv:cond-mat/0403409), while its gaps are usually too narrow, and its spin splittings have had only one test against measurement (Sakano et al., arXiv:1205.3005)."}, "notes": ["The bands, and so the gap, were made self-consistent with spin–orbit coupling, with no atom moved.", "The crystal has an inversion, which with time reversal keeps every level twofold, so no band's spins are split.", "Coordinates of k are in the reciprocal axes of the conventional cell.", "The remaining notes are on the crystal's structure and ground state.", "r²SCAN leaves the 4f electron of trivalent Ce at the Fermi level, which can make an insulator a metal. A partly filled 4f shell has several states in r²SCAN, and a calculation can end in one that is up to 0.1 eV per atom above the lowest.", "The gap in r²SCAN+rVV10 is typically 20 to 30% too narrow, by our tests."], "caution": "The crystal's structure or ground state is in some doubt; see the notes after the results.", "structure": {"cell": {"a": 7.703, "b": 13.304, "c": 8.256, "beta": 108.28}, "sites": [["Rb", "2a", 0, 0, 0], ["Rb", "2d", 0, 0.5, 0.5], ["Rb", "4g", 0, 0.3484, 0], ["Ce", "4h", 0, 0.168, 0.5], ["Se", "4i", 0.1899, 0, 0.6992], ["Se", "8j", 0.2404, 0.1898, 0.2949]], "relaxed_in": "r²SCAN+rVV10", "starting_structure": "a calculated one, made by putting other elements into a structure from the Materials Project or the Crystallography Open Database and relaxing it with the learned potential PET-OMat"}, "values": {"r²SCAN_gap_without_the_coupling_eV": 1.16, "r²SCAN_gap_with_the_coupling_eV": 1.08, "valence_top_at": "Γ", "conduction_bottom_at": "near k = (0.25, 0.08, −0.33)", "valence_spin_splitting_meV": 0, "valence_spin_splitting_coefficient_α_eV_Å": 0, "conduction_spin_splitting_meV": 0, "conduction_spin_splitting_coefficient_α_eV_Å": 0}, "ground_state": {"method": "r²SCAN+rVV10", "program": "dft", "energy_above_hull_meV_per_atom": 2, "magnetic_order": "none"}, "notes_on_the_results": {"notes": ["Without the coupling, neither edge is a threefold level that lies clear of the other bands, so no split-off energy is given.", "The remaining notes are on the crystal's structure and ground state.", "Its Ce comes out tetravalent, with no moment, which is doubtful in a compound without N, O, F or Cl: in our tests Ce was trivalent in all 30 such compounds that had a gap and a measured structure, though most of their formulas ask for that. So the real crystal, if it exists, may have moments on Ce, and then a narrower gap or none, whatever the method's usual error."]}, "run_times": {"this_property": ["r²SCAN single point, 2 runs (12 atoms): 15 s (3×3×3 k-mesh) and 18 s (100 k-points) on 4 vCPUs.", "r²SCAN single point with band energies (12 atoms, 3×3×3 k-mesh, bands at 72 k-points): 7 s on 16 vCPUs (AMD EPYC).", "r²SCAN single point with band energies (12 atoms, 3×3×3 k-mesh, bands at 21 k-points): 15 s on 4 vCPUs (AMD EPYC).", "r²SCAN+SOC single point with band energies (12 atoms, 3×3×3 k-mesh, with a search for the band edges over many further k-points): 9 s on 16 vCPUs (AMD EPYC).", "Together these used 7.5 vCPU-minutes."]}}